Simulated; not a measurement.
{"formula": "MnCoRhZn", "space_group": "F-43m", "property": "altermagnetism and spin splitting", "method": {"name": "r²SCAN", "program": "dft", "known_error": "Its classing of a given order agreed with a second analysis for all 137 antiferromagnets in our tests, so it is as sure as the calculated order and structure."}, "notes": ["The remaining notes are on the crystal's structure and ground state.", "r²SCAN puts the magnetic metals Cr, Fe and Co too low in energy beside many of their compounds, so one that has been made can seem unstable, most of all where that element is among its competing phases.", "r²SCAN can give a metal moments that are too large, or that the real one lacks, and can choose the wrong order."], "caution": "The crystal's structure or ground state is in some doubt; see the notes after the results.", "structure": {"cell": {"a": 5.914}, "sites": [["Mn", "4a", 0, 0, 0], ["Co", "4c", 0.25, 0.25, 0.25], ["Rh", "4d", 0.75, 0.75, 0.75], ["Zn", "4b", 0.5, 0.5, 0.5]], "relaxed_in": "r²SCAN", "starting_structure": "a calculated one from the Open Quantum Materials Database"}, "values": {"is_altermagnet": false, "largest_spin_moment_within_a_sphere_μB": 3.59}, "ground_state": {"method": "r²SCAN", "program": "dft", "energy_above_hull_meV_per_atom": 91, "magnetic_order": "antiferromagnetic"}, "notes_on_the_results": {"notes": ["In the calculated order, spins are opposed in 1/4 of the Co–Mn pairs at 2.56 Å. The real crystal's pattern can be another.", "It isn't an altermagnet, since a translation takes one spin's atoms to the other's, which makes the two spins' bands the same at every k-point. None of the orders that were searched is one.", "The remaining notes are on the crystal's structure and ground state.", "In its magnetic order, a distortion strains the crystal by up to 1.3% and shifts atoms by up to 0.03 Å, which is averaged out in the structure that is given."]}}